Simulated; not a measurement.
{"formula": "Y2PtAu", "space_group": "Fm-3m", "property": "Bader charges", "method": {"name": "r²SCAN, with Bader's analysis of the density", "program": "our DFT code", "known_error": "In our tests on over 100 crystals, our DFT code's and VASP's mean charges of an element differed by 0.01 e in the median, and by about 0.3 e at most, in perchlorates, where our DFT code's match a calculation with all the electrons."}, "notes": ["A Bader charge is not an oxidation state: in a salt it's usually smaller, and in an alloy it also counts how the atoms share the space.", "Our own script averages the atoms' charges, and gives any maximum of the density on a bond between two like atoms of a non-metal or metalloid to those atoms.", "Electrons between the atoms, as in an electride, count as an atom's unless the density has a maximum there.", "The values leave out spin–orbit coupling."], "caution": "The crystal's structure or ground state is in some doubt; see the notes after the results.", "structure": {"cell": {"a": 7.065}, "sites": [["Y", "8c", 0.25, 0.25, 0.25], ["Pt", "4a", 0, 0, 0], ["Au", "4b", 0.5, 0.5, 0.5]], "relaxed_in": "r²SCAN", "starting_structure": "a calculated one from the Alexandria database"}, "values": {"mean_charges_e": {"Y": 1.75, "Pt": -1.93, "Au": -1.56}, "mean_basin_volumes_Å3": {"Y": 14.9, "Pt": 30.0, "Au": 28.2}}, "ground_state": {"method": "r²SCAN", "program": "our DFT code", "energy_above_hull_meV_per_atom": 71, "magnetic_order": "none"}, "notes_on_the_results": {"notes": ["The remaining notes are on the crystal's structure and ground state.", "The crystal lies 71 meV per atom above another structure of this formula, one from Alexandria in space group P2_1/m."]}, "run_times": {"this_property": ["Our DFT code, r²SCAN single point with Bader charges (4 atoms, 13×13×13 k-mesh): 11 s on 4 vCPUs (Intel Xeon)."]}}